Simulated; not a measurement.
{"series": "Responses to fields and strains: HfO2 with 2 Sc on cation sites and 2 X on cation sites, in a cell of 32 formula units, stress-free", "what_changes": "the element X", "about": "These values are gathered from the members' own records, and the series may have further members that aren't given here. A pair of members is compared in the methods that have both. The methods disagree on it if two put it in opposite orders, each by more than any stated margin, and it's otherwise too close to tell if one is within that margin. Signs are counted likewise. A percentage is null where the mean size is within the margin. Agreement between methods doesn't show that they're right.", "quantities": [{"quantity": "the polar phase's mean static permittivity", "methods_and_checks": ["DFT, for one domain at 0 K, from structures that the learned potential PET-MAD proposed. Each functional has its own relaxations. Against measurements, the static permittivity of stress-free cells in r²SCAN+rVV10 had errors of −31 to +145% (8 values) in HfO2 and its alloys and −11 to +27% (6 values) in ZrO2 and its alloys."], "members": [{"member": "Nb", "r²SCAN+rVV10": 22.0, "r²SCAN": 22.7, "PBEsol": 23.4, "LDA": 22.0, "HSE06": 21.9}, {"member": "Ta", "r²SCAN+rVV10": 21.5, "r²SCAN": 22.2, "PBEsol": 22.9, "LDA": 21.6, "HSE06": 21.4}, {"member": "V", "r²SCAN+rVV10": 30.1, "r²SCAN": 27.8, "PBEsol": 29.1, "LDA": 25.2, "HSE06": 27.0}, {"member": "P", "r²SCAN+rVV10": 24.0, "r²SCAN": 24.8, "PBEsol": 25.4, "LDA": 24.2, "HSE06": 24.3}], "agreement": {"margin": 0.3, "all methods": {"on_each_member's_sign": {"agree": 4, "disagree": 0}, "on_each_pair's_order": {"agree": 6, "disagree": 0}}, "r²SCAN against r²SCAN+rVV10": {"on_each_member's_sign": {"agree": 4, "disagree": 0}, "on_each_pair's_order": {"agree": 6, "disagree": 0}, "mean_difference": -0.025, "mean_absolute_difference_as_percent_of_the_mean_size": 4.6, "mean_absolute_difference_in_changes_between_members_as_percent_of_their_mean_size": 33.5}, "PBEsol against r²SCAN+rVV10": {"on_each_member's_sign": {"agree": 4, "disagree": 0}, "on_each_pair's_order": {"agree": 6, "disagree": 0}, "mean_difference": 0.8, "mean_absolute_difference_as_percent_of_the_mean_size": 5.3, "mean_absolute_difference_in_changes_between_members_as_percent_of_their_mean_size": 25.9}, "LDA against r²SCAN+rVV10": {"on_each_member's_sign": {"agree": 4, "disagree": 0}, "on_each_pair's_order": {"agree": 6, "disagree": 0}, "mean_difference": -1.15, "mean_absolute_difference_as_percent_of_the_mean_size": 5.3, "mean_absolute_difference_in_changes_between_members_as_percent_of_their_mean_size": 55.4}, "HSE06 against r²SCAN+rVV10": {"on_each_member's_sign": {"agree": 4, "disagree": 0}, "on_each_pair's_order": {"agree": 6, "disagree": 0}, "mean_difference": -0.75, "mean_absolute_difference_as_percent_of_the_mean_size": 3.7, "mean_absolute_difference_in_changes_between_members_as_percent_of_their_mean_size": 36.7}}}, {"quantity": "the polar phase's e33, in C/m²", "methods_and_checks": ["DFT, for one domain at 0 K, from structures that the learned potential PET-MAD proposed. Each functional has its own relaxations. Signs are for an axis along the polarisation, as counted from the fluorite structure. This quantity wasn't checked against measurements in HfO2 or ZrO2."], "members": [{"member": "Nb", "r²SCAN+rVV10": -1.39, "r²SCAN": -1.28, "PBEsol": -1.33, "LDA": -1.45, "HSE06": -1.32}, {"member": "Ta", "r²SCAN+rVV10": -1.38, "r²SCAN": -1.27, "PBEsol": -1.32, "LDA": -1.45, "HSE06": -1.31}, {"member": "V", "r²SCAN+rVV10": -2.47, "r²SCAN": -1.94, "PBEsol": -1.65, "LDA": -1.78, "HSE06": -1.78}, {"member": "P", "r²SCAN+rVV10": -1.42, "r²SCAN": -1.38, "PBEsol": -1.34, "LDA": -1.43, "HSE06": -1.58}], "agreement": {"margin": 0.015, "all methods": {"on_each_member's_sign": {"agree": 4, "disagree": 0}, "on_each_pair's_order": {"agree": 3, "disagree": 2, "too_close_to_tell": 1}}, "r²SCAN against r²SCAN+rVV10": {"on_each_member's_sign": {"agree": 4, "disagree": 0}, "on_each_pair's_order": {"agree": 5, "disagree": 0, "too_close_to_tell": 1}, "mean_difference": 0.198, "mean_absolute_difference_as_percent_of_the_mean_size": 11.9, "mean_absolute_difference_in_changes_between_members_as_percent_of_their_mean_size": 44.5}, "PBEsol against r²SCAN+rVV10": {"on_each_member's_sign": {"agree": 4, "disagree": 0}, "on_each_pair's_order": {"agree": 4, "disagree": 0, "too_close_to_tell": 2}, "mean_difference": 0.255, "mean_absolute_difference_as_percent_of_the_mean_size": 15.3, "mean_absolute_difference_in_changes_between_members_as_percent_of_their_mean_size": 69.7}, "LDA against r²SCAN+rVV10": {"on_each_member's_sign": {"agree": 4, "disagree": 0}, "on_each_pair's_order": {"agree": 3, "disagree": 2, "too_close_to_tell": 1}, "mean_difference": 0.138, "mean_absolute_difference_as_percent_of_the_mean_size": 12.5, "mean_absolute_difference_in_changes_between_members_as_percent_of_their_mean_size": 70.6}, "HSE06 against r²SCAN+rVV10": {"on_each_member's_sign": {"agree": 4, "disagree": 0}, "on_each_pair's_order": {"agree": 5, "disagree": 0, "too_close_to_tell": 1}, "mean_difference": 0.167, "mean_absolute_difference_as_percent_of_the_mean_size": 14.9, "mean_absolute_difference_in_changes_between_members_as_percent_of_their_mean_size": 77.3}}}, {"quantity": "the polar phase's d33 with its plane clamped, in pm/V", "methods_and_checks": ["DFT, for one domain at 0 K, from structures that the learned potential PET-MAD proposed. Each functional has its own relaxations. Signs are for an axis along the polarisation, as counted from the fluorite structure. This quantity wasn't checked against measurements in HfO2 or ZrO2."], "members": [{"member": "Nb", "r²SCAN+rVV10": -3.46, "r²SCAN": -3.19, "PBEsol": -3.47, "LDA": -3.66, "HSE06": -3.24}, {"member": "Ta", "r²SCAN+rVV10": -3.42, "r²SCAN": -3.14, "PBEsol": -3.43, "LDA": -3.62, "HSE06": -3.18}, {"member": "V", "note": "Its own record lists a doubt. The polar phase's softest strain has a modulus of 70 GPa in r²SCAN+rVV10, 56 GPa in r²SCAN, 56 GPa in PBEsol, 87 GPa in LDA and 48 GPa in HSE06, so the constants d that involve it are uncertain.", "r²SCAN+rVV10": -6.8, "r²SCAN": -5.29, "PBEsol": -4.71, "LDA": -4.71, "HSE06": -4.84}, {"member": "P", "note": "Its own record lists a doubt. The polar phase's softest strain has a modulus of 52 GPa in r²SCAN+rVV10, 39 GPa in r²SCAN, 48 GPa in PBEsol, 62 GPa in LDA and 24 GPa in HSE06, so the constants d that involve it are uncertain.", "r²SCAN+rVV10": -3.87, "r²SCAN": -3.81, "PBEsol": -3.85, "LDA": -3.96, "HSE06": -4.58}], "agreement": {"margin": 0.05, "all methods": {"on_each_member's_sign": {"agree": 4, "disagree": 0}, "on_each_pair's_order": {"agree": 5, "disagree": 0, "too_close_to_tell": 1}}, "r²SCAN against r²SCAN+rVV10": {"on_each_member's_sign": {"agree": 4, "disagree": 0}, "on_each_pair's_order": {"agree": 5, "disagree": 0, "too_close_to_tell": 1}, "mean_difference": 0.53, "mean_absolute_difference_as_percent_of_the_mean_size": 12.1, "mean_absolute_difference_in_changes_between_members_as_percent_of_their_mean_size": 41.3}, "PBEsol against r²SCAN+rVV10": {"on_each_member's_sign": {"agree": 4, "disagree": 0}, "on_each_pair's_order": {"agree": 5, "disagree": 0, "too_close_to_tell": 1}, "mean_difference": 0.522, "mean_absolute_difference_as_percent_of_the_mean_size": 12.1, "mean_absolute_difference_in_changes_between_members_as_percent_of_their_mean_size": 60.0}, "LDA against r²SCAN+rVV10": {"on_each_member's_sign": {"agree": 4, "disagree": 0}, "on_each_pair's_order": {"agree": 5, "disagree": 0, "too_close_to_tell": 1}, "mean_difference": 0.4, "mean_absolute_difference_as_percent_of_the_mean_size": 14.7, "mean_absolute_difference_in_changes_between_members_as_percent_of_their_mean_size": 66.2}, "HSE06 against r²SCAN+rVV10": {"on_each_member's_sign": {"agree": 4, "disagree": 0}, "on_each_pair's_order": {"agree": 5, "disagree": 0, "too_close_to_tell": 1}, "mean_difference": 0.427, "mean_absolute_difference_as_percent_of_the_mean_size": 17.8, "mean_absolute_difference_in_changes_between_members_as_percent_of_their_mean_size": 76.1}}}, {"quantity": "the tetragonal phase's mean static permittivity", "methods_and_checks": ["DFT, for one domain at 0 K, from structures that the learned potential PET-MAD proposed. Each functional has its own relaxations. Against measurements, the static permittivity of stress-free cells in r²SCAN+rVV10 had errors of −31 to +145% (8 values) in HfO2 and its alloys and −11 to +27% (6 values) in ZrO2 and its alloys."], "members": [{"member": "Nb", "note": "In every method the tetragonal cell has distorted with the cell's own period, and only 29 to 79% of the Hf and Zr that could have eight bonds keep them. That can halve its permittivity. In r²SCAN+rVV10 the tetragonal cell would deform if it were wholly free, so its permittivity is only that of a held cell. The other methods weren't tested for that. The tetragonal phase's ions don't respond linearly to fields of ±1 MV/cm in r²SCAN+rVV10, so its linear values may hold only for much smaller ones.", "PBEsol": 48.6, "LDA": 48.9, "HSE06": 29.6}, {"member": "Ta", "note": "In r²SCAN, PBEsol and HSE06 the tetragonal cell has distorted with the cell's own period, and only 57 to 79% of the Hf and Zr that could have eight bonds keep them. That can halve its permittivity. The other methods are in a less distorted form. In r²SCAN+rVV10 the tetragonal cell would deform if it were wholly free, so its permittivity is only that of a held cell. The other methods weren't tested for that. The tetragonal phase's atoms moved further after its cell was relaxed, which leaves a stress of 0.7 GPa in PBEsol.", "PBEsol": 61.4, "LDA": 61.9, "HSE06": 46.0}, {"member": "V", "note": "In every method the tetragonal cell has distorted with the cell's own period, and only 46 to 57% of the Hf and Zr that could have eight bonds keep them. That can halve its permittivity. In r²SCAN+rVV10 the tetragonal cell would deform if it were wholly free, so its permittivity is only that of a held cell. The other methods weren't tested for that.", "PBEsol": 55.9, "LDA": 59.5, "HSE06": 54.5}, {"member": "P", "note": "In every method the tetragonal cell has distorted with the cell's own period, and only 39 to 50% of the Hf and Zr that could have eight bonds keep them. That can halve its permittivity. In r²SCAN+rVV10 the tetragonal cell would deform if it were wholly free, so its permittivity is only that of a held cell. The other methods weren't tested for that. The tetragonal phase's ions don't respond linearly to fields of ±1 MV/cm in r²SCAN+rVV10, so its linear values may hold only for much smaller ones.", "LDA": 45.5, "HSE06": 34.4}]}, {"quantity": "the monoclinic phase's mean static permittivity", "methods_and_checks": ["DFT, for one domain at 0 K, from structures that the learned potential PET-MAD proposed. Each functional has its own relaxations. Against measurements, the static permittivity of stress-free cells in r²SCAN+rVV10 had errors of −31 to +145% (8 values) in HfO2 and its alloys and −11 to +27% (6 values) in ZrO2 and its alloys."], "members": [{"member": "Nb", "r²SCAN+rVV10": 18.2, "r²SCAN": 18.6, "PBEsol": 19.2, "LDA": 18.3, "HSE06": 18.0}, {"member": "Ta", "r²SCAN+rVV10": 17.8, "r²SCAN": 18.2, "PBEsol": 18.8, "LDA": 17.9, "HSE06": 17.5}, {"member": "V", "r²SCAN+rVV10": 20.8, "r²SCAN": 20.3, "PBEsol": 25.1, "LDA": 20.7, "HSE06": 19.4}, {"member": "P", "r²SCAN+rVV10": 16.8, "r²SCAN": 17.3, "PBEsol": 17.7, "LDA": 16.8, "HSE06": 16.9}], "agreement": {"margin": 0.2, "all methods": {"on_each_member's_sign": {"agree": 4, "disagree": 0}, "on_each_pair's_order": {"agree": 6, "disagree": 0}}, "r²SCAN against r²SCAN+rVV10": {"on_each_member's_sign": {"agree": 4, "disagree": 0}, "on_each_pair's_order": {"agree": 6, "disagree": 0}, "mean_difference": 0.2, "mean_absolute_difference_as_percent_of_the_mean_size": 2.4, "mean_absolute_difference_in_changes_between_members_as_percent_of_their_mean_size": 24.2}, "PBEsol against r²SCAN+rVV10": {"on_each_member's_sign": {"agree": 4, "disagree": 0}, "on_each_pair's_order": {"agree": 6, "disagree": 0}, "mean_difference": 1.8, "mean_absolute_difference_as_percent_of_the_mean_size": 9.8, "mean_absolute_difference_in_changes_between_members_as_percent_of_their_mean_size": 82.3}, "LDA against r²SCAN+rVV10": {"on_each_member's_sign": {"agree": 4, "disagree": 0}, "on_each_pair's_order": {"agree": 6, "disagree": 0}, "mean_difference": 0.025, "mean_absolute_difference_as_percent_of_the_mean_size": 0.4, "mean_absolute_difference_in_changes_between_members_as_percent_of_their_mean_size": 5.6}, "HSE06 against r²SCAN+rVV10": {"on_each_member's_sign": {"agree": 4, "disagree": 0}, "on_each_pair's_order": {"agree": 6, "disagree": 0}, "mean_difference": -0.45, "mean_absolute_difference_as_percent_of_the_mean_size": 2.7, "mean_absolute_difference_in_changes_between_members_as_percent_of_their_mean_size": 37.1}}}]}